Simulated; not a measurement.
{"defect": "a vacancy of O", "passivant": "Cl", "place": "1.3 Å into the amorphous In₂O₃ from interface 1, amorphous In₂O₃ under amorphous HfO₂", "stack": "amorphous HfO₂ on amorphous In₂O₃", "series": ["the passivants of one O vacancy (at O91, a vacancy of O) in a stack of amorphous HfO₂ on amorphous In₂O₃, by the passivant", "Cl at the O vacancy of amorphous In₂O₃ in a stack of amorphous HfO₂ on amorphous In₂O₃, by its depth at interface 1, amorphous In₂O₃ under amorphous HfO₂"], "model": "The clean cell has 250 atoms and is 11.0 × 11.0 Å in the plane. It repeats 14 Å of amorphous In₂O₃ and 12 Å of amorphous HfO₂, with no vacuum. The periodic stack has 14 Å of amorphous In₂O₃ and 12 Å of amorphous HfO₂, with two abrupt interfaces and no hydrogen. Both glasses were melted and quenched together, with walls to keep their cations from mixing, on the learned potential NEP89, and then annealed on the learned potential PET-MAD, while a restraint kept the layers from polarising along the normal. This one was chosen from 8 that r²SCAN relaxed, by their energies, gaps, built-in fields and odd coordinations. r²SCAN aged it by keeping whichever of 420 local disturbances lowered it without ordering the glass further, and relaxed its atoms and its period at a fixed area. It is one model of many possible local structures.", "method": "Plane-wave PAW DFT in our DFT code, with waves that fade out about a cutoff of 510 eV and end at 561, the one k-point (¼, ¼, ¼) and 0.01 eV of Gaussian smearing. The meta-GGA r²SCAN and the screened hybrid HSE06 each relaxed all the atoms, at a fixed lattice. The learned potential PET-MAD, which knows no charge, relaxed 44 starts of the bare defect and 40 with the passivant, and proposed their forms. Rough neutral single points, and then the relaxed states' orbitals, suggested which charges could be stable with the Fermi level between about -0.3 and 3.6 eV on HSE06's scale below. No charge past ±4 was tried, nor past ±2 in a cell that differs from the clean one only by an O atom or an added H. r²SCAN relaxed the likeliest forms, and any that were built by rule, with the charge +2, +1 or 0 when bare and +1 or 0 with the passivant. In each charge that the bare defect or the passivated one held, it also relaxed any new form among the lowest two that another learned potential found from those forms and 32 or more distortions. For the bare and the passivated defect that search had two rounds, whose starts and forms are counted together, repeats included. The second had more and other distortions, and handed up to twice as many forms to r²SCAN. HSE06 relaxed the lowest of them, and further starts. Each charge's lowest state was then solved again with a free spin and a search for lower electronic states. A charge counts only if it stays at the defect, and its periodic images are removed by this study's own solution of Komsa and Pasquarello's model for layered dielectrics. The single points are only of the charges that HSE06 holds. So small a cell can't show a shallow level. A layer's band edges are calculated apart, in the same functional on a k-mesh, and lined up by the potential at its inner atoms. They are the bulk material's, and lack a thin layer's confinement, though a monolayer's are those of the lone sheet. A crystal's have r²SCAN's shift from spin–orbit coupling, which nothing else has, and a glass's lie in the tails of its bands. No energy has vibrations or temperature.", "known_errors": "Against 10 measured activation energies of H₂'s reaction with dangling bonds and of the H's loss, with zero-point terms, HSE06 was 0.35 eV off on average (16% of their size). That missed our marks, but beat predicting no change between like cases. The others' mean misses were: HISS 0.36 eV (17%), r²SCAN 0.39 eV (18%). At the Si and Ge of a channel, its barriers counted from H₂ in the gas were on average 0.33 eV too low (21%), and its energies to free an H atom 0.48 eV too high (18%). Some of the measured barriers count from H₂ dissolved in the oxide, which could move that first error by 0.1 eV (6%) either way. Those are all in Si, SiGe, SiC or SiO₂, and no other material's, passivant's or step's energy was checked. r²SCAN's anharmonic X–H stretches were on average 2.6% from 12 measured ones, some of them on free surfaces. That failed our check, as it did no better between like cases than predicting no change. Against 10 measured levels of dangling bonds at Si and SiC under SiO₂, HSE06 was 0.58 eV off on average (28% of the gap). That failed our check, as it did no better between like cases than predicting no change. On Si its +1/0 levels were on average 0.31 eV too low (28%), and its 0/−1 levels 0.13 eV too high (12%). On SiC those of a C adatom over a second-layer C, which may not be the measured centre, were 2.01 eV too high (62%). Against 46 measured levels of main-group defects in bulk crystals, placed in the middle of such stacks' channels, HSE06 gave a value for 43, and was 0.13 eV off on average (7% of the gap). That missed our marks, but beat predicting no change between like cases. Against 24 measured levels of transition metals placed likewise, HSE06 was 0.18 eV off on average (13% of the gap). That passed our check. Against 9 measured levels in insulators, which are less surely assigned, HSE06 gave a value for 7, and was 0.54 eV off on average (8% of the insulator's calculated gap), mostly too low. That missed our marks, but beat predicting no change between like cases. Against 36 measured valence offsets at insulators, HSE06 was 0.73 eV off on average (36% of their size), mostly too low. That missed our marks, but beat predicting no change between like cases. HSE06's isotropic hyperfine couplings were a median of 22% from 9 measured ones. That missed our marks, but beat predicting no change between like cases. A 4×4 k-mesh moved r²SCAN's formation energies of seven defects by up to 0.03 eV (about 1%) in a stack on Si that is 12 Å wide, and a Si vacancy's by 0.18 eV (about 5%) in one of 11 Å. The search for forms had one round unless the method says two, and it can miss a lower one, above all in a glass. After one round, a harder search put some charge over 0.1 eV lower in r²SCAN in 18 of 70 random defects, by 0.55 eV on average (19% of those formation energies) and up to 1.3. After two, a third round did so in 8 of 50 others, by 0.47 eV on average (23% of those formation energies) and up to 1.0. A state with fewer than two unpaired electrons had our DFT code's light search for lower electronic states, and its standard one lowered none of 180 such states. In 139 defects, VASP's r²SCAN levels on the same structures differed by 0.02 eV on average (0.8% of the first layer's HSE06 gap). In 73 cases drawn at random, a wider search from another seed found a passivated form over 0.1 eV lower in r²SCAN for 21, by up to 3.44 eV (74% of its binding energy). In 69 cases, VASP's r²SCAN binding energy on the same structures differed by 0.03 eV on average (0.5%).", "notes": ["Bare: In r²SCAN charge +2 lies 0.88 eV lower, by its relaxation alone, once the defect has moved to a site nearby, which isn't counted here.", "Bare: No vacancy was annealed. An ionic glass can close up around an ionised one, so charge +2 may reach lower forms, which would raise its levels. In two bulk cells of amorphous IGZO, anneals gained 0.5 to 0.9 eV, though much of that may have been the glass's own ageing.", "Bare: A level within about 1 eV of an edge of amorphous In₂O₃ may be that of a carrier which the glass traps by itself, beside the defect.", "Bare: At a level outside the gap of amorphous In₂O₃, one of the two charges would in time give its carrier to those bands. It stays at the defect here, since this thin cell's gap is wider or its own atoms hold it.", "With the passivant: Other charges were tried only in r²SCAN, which gave none that HSE06 took up. This cell can't show a shallow level."], "conventions": "Edges, levels and orbitals count from each functional's own valence edge of amorphous In₂O₃, where that layer comes nearest to the bare defect. A built-in field makes that edge vary with depth, which moves any energy that changes the charge. A binding energy is what it takes to remove the passivant, and a reaction energy is negative where passivation gives energy off. An energy at an edge or at mid-gap has the Fermi level there in amorphous In₂O₃, and each defect in its lowest held charge. Atoms keep their numbers in the clean stack, added ones follow those, and z runs across the layers. Each near atom is at its periodic image nearest the defect, so a bond may cross the cell's edge. An IAO charge is an atom's charge in our DFT code's intrinsic atomic orbitals.", "band_edges_eV": {"HSE06": {"amorphous In₂O₃": {"valence": 0.0, "conduction": 2.04}, "amorphous HfO₂": {"valence": -0.28, "conduction": 5.28}}, "HISS": {"amorphous In₂O₃": {"valence": 0.0, "conduction": 2.96}, "amorphous HfO₂": {"valence": -0.3, "conduction": 6.06}}, "TASK": {"amorphous In₂O₃": {"valence": 0.0, "conduction": 2.02}, "amorphous HfO₂": {"valence": -0.28, "conduction": 5.04}}, "r²SCAN": {"amorphous In₂O₃": {"valence": 0.0, "conduction": 1.12}, "amorphous HfO₂": {"valence": -0.27, "conduction": 4.17}}}, "binding_energy_eV": {"against a free Cl atom": {"at the conduction edge": {"HISS": 1.65}}}, "reaction_energy_at_mid-gap_eV": {"from HCl, giving off 1/2 H₂": {"HSE06": 2.23, "HISS": 2.05, "r²SCAN": 1.66}}, "effect on the gap of amorphous In₂O₃": {"bare, it has the charge +2 across the gap, as a fixed charge or an ionised donor; with the passivant, it has the charge +1 across the gap, as a fixed charge or an ionised donor": ["HSE06", "HISS", "r²SCAN"]}, "lowest_held_charges_as_the_Fermi_level_rises_through_that_gap": {"bare": {"HSE06": ["+2"], "HISS": ["+2"], "TASK": ["+2"], "r²SCAN": ["+2"]}, "passivated": {"HSE06": ["+1"], "HISS": ["+1"], "r²SCAN": ["+1"]}}, "charge_transition_levels_eV": {"bare": {"+2/0": {"HSE06": 3.15, "HISS": 3.81, "TASK": 2.57}}, "passivated": "No deep level was found."}, "agreement_of_the_functionals": {"spread_of_the_binding_energy_at_mid-gap": "0.55 eV, where HSE06's binding energy is 0.06 eV", "all_give_the_reaction_with_the_elements_one_sign": true, "all_give_one_effect_on_the_gap": true}, "bare_at_mid-gap_in_HSE06": [{"charge": "+2", "net_spin_moment_mu_B": 0, "atoms": [{"atom": "In17", "bonds_angstrom": {"O203": 2.132, "O225": 2.165, "O120": 2.19, "O126": 2.198, "O102": 2.217, "O57": 2.23}, "iao_charge": 1.19, "iao_charge_in_the_clean_stack": 1.19}, {"atom": "Hf146", "bonds_angstrom": {"O126": 1.942, "O180": 2.008, "O106": 2.035, "O56": 2.131, "O60": 2.179, "O90": 2.222}, "iao_charge": 1.52, "iao_charge_in_the_clean_stack": 1.55}, {"atom": "In1", "bonds_angstrom": {"O90": 2.072, "O57": 2.076, "O70": 2.078, "O115": 2.222, "O225": 2.43}, "iao_charge": 1.21, "iao_charge_in_the_clean_stack": 1.2}, {"atom": "In18", "bonds_angstrom": {"O202": 2.022, "O112": 2.064, "O60": 2.129, "O115": 2.167, "O116": 2.238}, "iao_charge": 1.21, "iao_charge_in_the_clean_stack": 1.2}, {"atom": "In2", "bonds_angstrom": {"O54": 2.104, "O67": 2.138, "O223": 2.142, "O73": 2.243, "O216": 2.287, "O122": 2.348}, "iao_charge": 1.26}, {"atom": "O79", "bonds_angstrom": {"In8": 2.075, "In48": 2.116, "In4": 2.143}, "bond_angles_degrees": [100.4, 104.0, 132.1], "iao_charge": -0.82, "iao_charge_in_the_clean_stack": -0.79}, {"atom": "In8", "bonds_angstrom": {"O79": 2.075, "O112": 2.128, "O57": 2.179, "O64": 2.217, "O96": 2.372, "O115": 2.469}, "iao_charge": 1.24, "iao_charge_in_the_clean_stack": 1.21}, {"atom": "O239", "bonds_angstrom": {"In11": 2.07, "In5": 2.16, "In44": 2.166}, "bond_angles_degrees": [94.1, 118.6, 123.4], "iao_charge": -0.84, "iao_charge_in_the_clean_stack": -0.82}], "distances_across_the_defect_angstrom": {"In17–In1": 3.3, "In17–Hf146": 3.48, "In1–In18": 3.62, "Hf146–In1": 3.76, "Hf146–In18": 4.0, "In17–In18": 4.55}, "new_bonds_angstrom": {"In2–O216": 2.29, "In8–O64": 2.22, "In13–O174": 2.28, "In17–O57": 2.23, "In35–O101": 2.48, "In38–O225": 2.34, "In48–O122": 2.36}, "broken_bonds_angstrom": {"In2–O79": 3.14, "In8–O239": 3.13, "In13–O90": 2.62, "In46–O225": 3.26, "O129–Hf147": 3.09}, "largest_move_of_a_host_atom_angstrom": {"within 5 Å": 0.93, "beyond": 0.6}, "included_correction_for_periodic_images_eV": 0.1}], "passivated_in_HSE06": [{"charge": "+1", "net_spin_moment_mu_B": 0, "atoms": [{"atom": "Cl251", "bonds_angstrom": {"In17": 2.4, "Hf146": 2.635, "In18": 2.688, "In29": 2.803, "In1": 2.803}, "iao_charge": -0.1}, {"atom": "In1", "bonds_angstrom": {"O57": 2.011, "O90": 2.067, "O70": 2.114, "O225": 2.205, "Cl251": 2.803}, "iao_charge": 1.2, "iao_charge_in_the_clean_stack": 1.2}, {"atom": "O115", "bonds_angstrom": {"In7": 2.125, "In8": 2.153, "In18": 2.159}, "bond_angles_degrees": [98.2, 112.5, 124.0], "iao_charge": -0.82, "iao_charge_in_the_clean_stack": -0.81}, {"atom": "In13", "bonds_angstrom": {"O60": 2.052, "O185": 2.058, "O84": 2.087, "O56": 2.11, "O174": 2.219}, "iao_charge": 1.18, "iao_charge_in_the_clean_stack": 1.19}, {"atom": "O90", "bonds_angstrom": {"In1": 2.067, "In38": 2.14, "Hf146": 2.223}, "bond_angles_degrees": [103.8, 109.8, 118.9], "iao_charge": -0.82, "iao_charge_in_the_clean_stack": -0.81}], "new_bonds_angstrom": {"In1–Cl251": 2.8, "In13–O174": 2.22, "In17–Cl251": 2.4, "In18–Cl251": 2.69, "In29–Cl251": 2.8, "Hf146–Cl251": 2.63}, "broken_bonds_angstrom": {"In1–O115": 2.98, "In13–O90": 3.06}, "largest_move_of_a_host_atom_angstrom": {"within 5 Å": 0.54, "beyond": 0.27}, "included_correction_for_periodic_images_eV": 0.04, "near_atoms_angstrom": {"Cl251": [0.0, 0.0, 0.0], "In17": [1.59, 1.79], "Hf146": [1.33, -1.37, 1.81], "O60": [-0.63, -2.38], "In18": [-1.97, -1.74, -0.53], "O112": [-2.18, 0.05, -1.59], "In29": [-2.18, 1.75, -0.16], "In1": [1.83, -1.84], "O106": [-0.2, -0.46, 2.84], "O57": [0.65, 0.2, -2.85], "O126": [2.52, 0.15, 1.51], "O102": [-0.31, 2.88], "O90": [2.24, -2.09, -0.08], "O116": [-2.79, -0.73], "O225": [2.8, 0.83, -1.29], "O115": [-0.83, -2.35, -2.26], "In8": [-1.14, -0.59, -3.47], "In13": [0.25, -4.22, 0.84], "O56": [1.63, -3.46, 2.23], "In38": [4.38, -1.99, 0.06], "O70": [2.69, -1.92, -3.57], "O84": [-1.0, -4.79, -0.74], "O185": [1.34, 5.08, 0.45], "In7": [-4.32, -2.9], "O174": [-1.11, 5.34, 1.85]}}], "charges_tried_and_not_held_with_the_passivant": {"r²SCAN": {"0": "an electron lay in the stack's own empty states, wholly or in part"}}, "run_times": ["r²SCAN relaxation in our DFT code, 17 runs (249 to 250 atoms): 114 to 616 s each on 16 vCPUs (AMD EPYC, AMD EPYC 9755, Intel Xeon, Intel Xeon 6975P-C).", "search of the defect's forms with the learned potential PET-MAD, 4 runs (249 to 250 atoms): 166 to 637 s each on 16 vCPUs (AMD EPYC, Intel Xeon).", "r²SCAN single point with a search for lower states in our DFT code, 3 runs (249 to 250 atoms): 163 to 610 s each on 32 vCPUs (AMD EPYC, Intel Xeon).", "r²SCAN rough single points on the proposed forms in our DFT code, 7 runs (249 to 250 atoms): 107 to 278 s each on 16 vCPUs (AMD EPYC, AMD EPYC 9755, Intel Xeon, Intel Xeon 6975P-C).", "relaxations with a learned potential, and not DFT, 4 runs (249 to 250 atoms): 7 to 14 s each on one shared H100.", "HSE06 relaxation in our DFT code, 4 runs (249 to 250 atoms): 25 to 67 s each on one H200.", "HSE06 single point with a search for lower states in our DFT code, 3 runs (249 to 250 atoms): 55 to 62 s each on one H200.", "HSE06 relaxation in our DFT code (249 atoms): 25 s on one H100.", "HISS single point with a search for lower states in our DFT code, 3 runs (249 to 250 atoms): 81 to 93 s each on one H200.", "TASK single point with a search for lower states in our DFT code, 3 runs (249 to 250 atoms): 154 to 286 s each on 32 vCPUs (AMD EPYC).", "HSE06 relaxation in our DFT code (250 atoms): 406 s on 32 vCPUs (AMD EPYC).", "HSE06 single point with a search for lower states in our DFT code (250 atoms): 3,910 s on 32 vCPUs (Intel Xeon).", "HISS single point with a search for lower states in our DFT code (250 atoms): 87 s on one H100.", "r²SCAN relaxation in our DFT code (250 atoms): 18 s on one H100."]}